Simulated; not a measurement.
{"formula": "CoSnO3", "space_group": "R-3", "property": "effective masses", "method": {"name": "r²SCAN+U without spin–orbit coupling or phonons, as the bare bands' conductivity masses, averaged over each edge's carriers at 300 K", "program": "The DFT code and BoltzTraP2 26.3.1"}, "notes": ["A carrier's mass is the harmonic mean over directions.", "The distance to the next band is the least at one k-point, among the states within 0.1 eV of the edge.", "The moments are held in their order, which a real crystal may have lost at 300 K. Another order, even of nearly the same energy, can halve or double a heavy mass.", "These masses can depend strongly on the U, and with the same U two codes differed by a quarter in one of our tests. Real carriers in such a crystal may hop as small polarons, which are left out.", "The remaining notes are on the crystal's structure and ground state.", "In our tests on oxides, the gap in r²SCAN with a U missed measured ones by 0.5 eV on average, and was about as often too wide as too narrow.", "r²SCAN+U can choose the wrong magnetic order, or give one to a crystal that really has none."], "caution": "Some of these results are doubtful; see the notes after them.", "structure": {"cell": {"a": 5.306, "c": 14.064}, "sites": [["Co", "6c", 0, 0, 0.1398], ["Sn", "6c", 0, 0, 0.3518], ["O", "18f", 0.0079, 0.3046, 0.2517]], "relaxed_in": "r²SCAN+U (U = 2.3 eV on Co)", "starting_structure": "a calculated one from the Materials Project"}, "values": {"electron_mass_mₑ": 0.29, "electron_masses_by_direction_mₑ": {"in the ab plane": 0.28, "along c": 0.31}, "electron_density_of_states_mass_mₑ": 0.29, "effective_density_of_conduction_states_at_300_K_per_cm3": 3.8e+18, "distance_to_the_next_conduction_band_of_its_spin_eV": 1.43, "hole_mass_mₑ": 19, "hole_masses_by_direction_mₑ": {"in the ab plane": 20, "along c": 17}, "hole_density_of_states_mass_mₑ": 20, "effective_density_of_valence_states_at_300_K_per_cm3": 2.2e+21, "distance_to_the_next_valence_band_of_its_spin_eV": 0.0}, "ground_state": {"method": "r²SCAN+U", "program": "dft", "energy_above_hull_meV_per_atom": 26, "magnetic_order": "antiferromagnetic"}, "notes_on_the_results": {"notes": ["Two bands of one spin meet at the valence top, to within 5 meV.", "The magnetic cell is twice as large as the crystal's primitive cell. That folds the bands, so the next band can be the same one, brought from another wavevector."], "on_the_method": {"known_error": "We have no test on magnets or on bands as narrow as its holes', whose masses depend strongly on the functional and the U, and whose real carriers often hop as small polarons."}}, "run_times": {"this_property": ["r²SCAN+U single point with band energies, 6 runs (20 atoms, 196 k-points, spin-polarised): from 16 s (bands at 46 k-points) to 50 s (bands at 320 k-points) on 16 vCPUs (AMD EPYC), summing to 2.8 min.", "BoltzTraP2, band interpolation and Boltzmann transport (20 atoms, 14 bands, 238 irreducible k-points): 25 s on 4 vCPUs (AMD EPYC).", "Together these used 46 vCPU-minutes."]}}